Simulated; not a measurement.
{"formula": "C28H28Cl6Fe2N4O2S2", "space_group": "P-1", "property": "orbital make-up of the electronic states", "method": {"name": "r²SCAN+rVV10, with Löwdin's projections of the states", "program": "our DFT code", "known_error": "In our tests on 61 crystals, our DFT code and VASP agreed within 0.05 eV on a centre and 1 point on a share nine times in ten, but another choice of orbitals often changes a share by 10 to 60% of itself, and typically moves a centre by 0.1 eV, or by 0.3 for an early metal's d and 0.7 for a metal's p."}, "notes": ["Our DFT code projects the states on free atoms' orbitals, made orthogonal by Löwdin's method, and our own script averages over energy, so counts and shares are approximate.", "A shell's centre is the mean energy of the middle 80% of its filled states, over all its element's atoms, and its marks are the means around their 10% and 90% points. Its count includes its share of the bonds, so a formally empty shell has one too.", "Energies are from the valence-band top, and states are counted down to −12 eV. A shell may have gaps between its marks, so its centre is a mean and needn't be a level. Weight in a distant band can pull a mark far out, and the centre too.", "The shares of the highest filled and the lowest empty state are means over any states that are degenerate with them. Those within 0.3 eV can differ, since a flatter band nearby can outweigh that state.", "The rest of the states lies in shells that aren't named, such as most elements' outer s, or in no orbital, as between the atoms. Most metals' empty p shells aren't projected on, so their neighbours' counts and shares take in part of that weight.", "The remaining notes are on the crystal's structure and ground state.", "In a crystal of molecules, the gap in r²SCAN+rVV10 was typically 35 to 45% narrower than by G₀W₀ in our tests."], "caution": "Some of these results are doubtful; see the notes after them.", "values": {"filled_shells": {"N 2p": {"electrons_per_atom": 3.4, "centre_eV": -6.44, "lower_mark_eV": -10.5, "upper_mark_eV": -1.8}, "H 1s": {"electrons_per_atom": 0.6, "centre_eV": -7.02, "lower_mark_eV": -10.0, "upper_mark_eV": -4.1}, "Fe 3d": {"electrons_per_atom": 6.7, "centre_eV": -0.56, "lower_mark_eV": -3.6, "upper_mark_eV": 0.0}, "C 2p": {"electrons_per_atom": 2.7, "centre_eV": -5.59, "lower_mark_eV": -9.3, "upper_mark_eV": -1.9}, "O 2p": {"electrons_per_atom": 4.6, "centre_eV": -4.34, "lower_mark_eV": -8.0, "upper_mark_eV": -2.0}, "S 3p": {"electrons_per_atom": 4.4, "centre_eV": -1.78, "lower_mark_eV": -5.3, "upper_mark_eV": -0.6}, "Cl 3p": {"electrons_per_atom": 5.1, "centre_eV": -4.09, "lower_mark_eV": -7.5, "upper_mark_eV": -2.8}}, "shares_within_0.3_eV_of_the_valence_band_top_percent": {"Fe 3d": 81, "C 2p": 16, "O 2p": 1, "the rest": 1}, "shares_within_0.3_eV_of_the_conduction_band_bottom_percent": {"C 2p": 48, "Fe 3d": 17, "O 2p": 13, "N 2p": 8, "S 3p": 7, "H 1s": 1, "Cl 3p": 1, "the rest": 5}, "shares_of_the_highest_filled_state_percent": {"Fe 3d": 82, "C 2p": 17, "the rest": 1}, "shares_of_the_lowest_empty_state_percent": {"C 2p": 49, "Fe 3d": 16, "O 2p": 13, "S 3p": 8, "N 2p": 8, "H 1s": 2, "the rest": 4}}, "structure": {"cell": {"a": 9.541, "b": 9.809, "c": 10.598, "alpha": 94.07, "beta": 112.83, "gamma": 115.58}, "sites": [["N", "2i", 0.0951, 0.0444, 0.1947], ["N", "2i", 0.2194, 0.0652, 0.4352], ["H", "2i", -0.0025, 0.3774, 0.0854], ["H", "2i", 0.0602, 0.7226, 0.1672], ["H", "2i", 0.1295, 0.971, 0.9667], ["H", "2i", 0.1226, 0.1478, 0.9749], ["H", "2i", 0.1934, 0.0391, 0.5176], ["H", "2i", 0.2229, 0.1183, 0.2185], ["H", "2i", 0.203, 0.3988, 0.3551], ["H", "2i", 0.2036, 0.4857, 0.9567], ["H", "2i", 0.2387, 0.7342, 0.439], ["H", "2i", 0.2906, 0.8382, 0.0607], ["H", "2i", 0.3705, 0.7493, 0.6815], ["H", "2i", 0.3907, 0.0781, 0.7352], ["H", "2i", 0.4661, 0.4257, 0.8533], ["H", "2i", 0.4652, 0.4796, 0.6077], ["Fe", "2i", 0.3269, 0.6436, 0.2387], ["C", "2i", 0.0422, 0.02, 0.9512], ["C", "2i", 0.0706, 0.002, 0.3039], ["C", "2i", 0.1361, 0.417, 0.1319], ["C", "2i", 0.2, 0.7688, 0.2242], ["C", "2i", 0.2454, 0.4291, 0.2751], ["C", "2i", 0.2448, 0.4748, 0.0639], ["C", "2i", 0.2936, 0.7743, 0.368], ["C", "2i", 0.3105, 0.7076, 0.7497], ["C", "2i", 0.3213, 0.8306, 0.1684], ["C", "2i", 0.3914, 0.1395, 0.4587], ["C", "2i", 0.4206, 0.4937, 0.2947], ["C", "2i", 0.4205, 0.5222, 0.1646], ["C", "2i", 0.4758, 0.842, 0.4024], ["C", "2i", 0.4916, 0.8753, 0.2771], ["O", "2i", 0.4304, 0.1837, 0.3649], ["S", "2i", 0.1254, 0.1265, 0.7107], ["Cl", "2i", 0.1838, 0.4986, 0.6869], ["Cl", "2i", 0.1759, 0.7909, 0.7418], ["Cl", "2i", 0.4843, 0.7721, 0.9253]], "relaxed_in": "r²SCAN+rVV10", "starting_structure": "a measured one from the Crystallography Open Database"}, "ground_state": {"method": "r²SCAN+rVV10", "program": "our DFT code", "energy_above_hull_meV_per_atom": 320, "magnetic_order": "none"}, "notes_on_the_results": {"notes": ["What a shell has below the lowest energy that is counted, as in the 2s bands of N, O and F, is left out, so its count can be short. That limit may run through a band here, so the marks and centres of N 2p and H 1s may depend on it.", "The remaining notes are on the crystal's structure and ground state.", "Its volume ends 7% smaller than in the measured structure from which it began. The calculation leaves out thermal and zero-point expansion."]}, "run_times": {"this_property": ["Our DFT code, r²SCAN+rVV10 single point with density of states (72 atoms, 36 k-points, 336-point k-mesh for the density of states): 7.3 min on 16 vCPUs (Intel Xeon)."]}}